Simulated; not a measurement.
{"formula": "Ba2MgBi2", "space_group": "Cmc2_1", "property": "lattice thermal conductivity", "of": {"temperature_K": 300}, "method": {"name": "the phonons' Boltzmann equation with three-phonon, four-phonon and isotope scattering, and wave-like tunnelling between branches, on forces from r²SCAN+rVV10", "program": "The DFT code, phono3py 4.13 and FourPhonon 1.3, with our own scripts for the force constants", "known_error": "In our test of r²SCAN near 300 K on 44 crystals that are bonded in three dimensions, it lay typically 13% above single crystals' measured values and 50% above polycrystals', and one in ten was off by a factor of 2."}, "notes": ["Ba and Mg are ordered here on sites with like surroundings, over which a real sample may mix them at random. The conductivity is the ordered model's. Scattering by disorder is left out, so the disordered alloy's may be several times lower, above all where it mixes unlike masses.", "The conductivity is a mean over directions, for the perfect lattice as it is at 0 K, whether or not that survives to this temperature.", "The force constants were fitted to the forces in 142 randomly displaced supercells, with Born charges found by perturbation theory with r²SCAN.", "The strongest bonds set the cubic forces' share, which says little of a loosely held atom.", "The carriers' medians are weighted by the heat that each mode carries, and that of the free path needn't be the product of the other two. These medians follow whichever modes still carry the heat, so more scattering can raise them.", "Branches are counted from the lowest at each wavevector.", "The phonons' mesh has 810 wavevectors, and a listed mode's share of the heat is that of all its equivalent wavevectors together. The modes nearest Γ also stand for the longer waves that the mesh misses, so their shares, and those of the lowest frequencies, depend on the mesh.", "Tunnelling between branches is in the conductivity, and is left out of the shares of the heat and of the medians.", "An element's sites are numbered in the order in which the structure lists them.", "Wavevectors q are in the reciprocal axes of the conventional cell. After ≡ comes the shortest equivalent one.", "The vibrations are calculated without spin–orbit coupling, which can shift them with such heavy atoms.", "The remaining notes are on the crystal's structure and ground state.", "The ground state's two gaps alone don't show whether spin–orbit coupling has inverted the bands.", "Without spin–orbit coupling, the gap in r²SCAN+rVV10 of a compound of Pb, Bi or Po can be far wider than the real one, as it is in PbTe and Bi₂Te₃.", "With spin–orbit coupling a gap in r²SCAN+rVV10 is usually too narrow, unless the bands are inverted, so it needn't be nearer the real one than the gap without."], "structure": {"cell": {"a": 4.996, "b": 18.659, "c": 8.538}, "sites": [["Ba", "4a", 0, 0.0325, 0], ["Ba", "4a", 0, 0.205, 0.3254], ["Mg", "4a", 0, 0.4076, 0.148], ["Bi", "4a", 0, 0.1686, 0.7278], ["Bi", "4a", 0, 0.4372, 0.7929]], "relaxed_in": "r²SCAN+rVV10", "starting_structure": "a calculated one from the Open Quantum Materials Database"}, "values": {"conductivity_W_per_m_K": 1.5, "conductivity_by_axis_W_per_m_K": {"a": 2.1, "b": 1.1, "c": 1.3}, "isotopically_pure_conductivity_W_per_m_K": 1.5, "conductivity_in_100_nm_grains_W_per_m_K": 1.1, "conductivity_by_axis_within_one_100_nm_grain_W_per_m_K": {"a": 1.5, "b": 0.7, "c": 0.98}, "frequency_below_which_heat_is_carried_in_100_nm_grains_cm-1": {"50%": 35, "90%": 72}, "percent_of_heat_by_the_lowest_three_branches_in_100_nm_grains": 60, "lattice_thermal_diffusivity_mm2_per_s": 1.5, "isochoric_heat_capacity_MJ_per_m3_K": 1.02, "heat_carriers": {"median_free_path_nm": 25, "median_speed_km_per_s": 1.3, "median_lifetime_ps": 18, "percent_of_heat_capacity_that_carries_half_the_heat": 1.6}, "frequency_below_which_heat_is_carried_cm-1": {"50%": 28, "90%": 66}, "percent_of_heat_by_frequency_cm-1": {"0 to 10": 7, "10 to 20": 25, "20 to 30": 20, "30 to 40": 17, "40 to 50": 10, "50 to 60": 7, "60 to 70": 6, "70 to 80": 3, "over 80": 5}, "percent_of_heat_by_branch": {"1": 24, "2": 20, "3": 26, "4": 4, "5": 3, "6": 4, "7 to 30": 18}, "modes_that_carry_the_most_heat": [{"branch": 3, "at": "q = (1/15, 0, 0)", "equivalent_wavevectors": 2, "frequency_cm-1": 14, "speed_km_per_s": 3.1, "lifetime_ps": 110, "percent_of_heat": 3.1}, {"branch": 3, "at": "q = (0, 0, 1/9)", "equivalent_wavevectors": 2, "frequency_cm-1": 11, "speed_km_per_s": 2.3, "lifetime_ps": 160, "percent_of_heat": 2.4}, {"branch": 1, "at": "q = (1/15, 0, 1/9)", "equivalent_wavevectors": 4, "frequency_cm-1": 9, "speed_km_per_s": 1.4, "lifetime_ps": 240, "percent_of_heat": 2.3}, {"branch": 3, "at": "q = (0, 1/3, 1/9)", "equivalent_wavevectors": 4, "frequency_cm-1": 20, "speed_km_per_s": 2.5, "lifetime_ps": 54, "percent_of_heat": 2.2}, {"branch": 3, "at": "q = (0, 1/3, 0)", "equivalent_wavevectors": 2, "frequency_cm-1": 17, "speed_km_per_s": 2.7, "lifetime_ps": 62, "percent_of_heat": 1.9}, {"branch": 2, "at": "q = (1/15, 1/3, 1/9)", "equivalent_wavevectors": 8, "frequency_cm-1": 14, "speed_km_per_s": 1.6, "lifetime_ps": 65, "percent_of_heat": 1.9}, {"branch": 3, "at": "q = (1/15, 0, 1/9)", "equivalent_wavevectors": 4, "frequency_cm-1": 19, "speed_km_per_s": 3.0, "lifetime_ps": 39, "percent_of_heat": 1.9}, {"branch": 3, "at": "q = (1/15, 1/3, 1/9)", "equivalent_wavevectors": 8, "frequency_cm-1": 26, "speed_km_per_s": 2.9, "lifetime_ps": 19, "percent_of_heat": 1.7}], "heat_capacity_weighted_anharmonic_linewidth_percent_of_frequency": 1.6, "cubic_forces_at_classical_thermal_displacements_percent_of_harmonic": 19, "four_phonon_percent_of_heat_carrying_phonons_scattering": 7, "tunnelling_percent_of_conductivity": 4}, "ground_state": {"method": "r²SCAN+rVV10", "program": "dft", "energy_above_hull_meV_per_atom": 0, "magnetic_order": "none"}, "notes_on_the_results": {"notes": ["The conductivity would be 8% higher without four-phonon scattering, and 1% lower in the relaxation-time approximation.", "Our own correction for the longest sound waves, which phono3py's mesh samples poorly, gives 10% of the conductivity.", "The grains' walls are taken to scatter every phonon. The conductivity in grains includes 0.06 W/(m K) of tunnelling, which was calculated again with the walls' scattering added to the modes' widths. The values by axis within one grain include tunnelling.", "Tunnelling isn't calculated again for the mean values without four-phonon scattering and with one isotope of each element, but is held at 0.06 W/(m K).", "By the fitted force constants, the lowest optical mode at Γ is 41 cm⁻¹, moving the atoms mostly along b, with 68% of its kinetic energy on Bi (41% on Bi2 and 27% on Bi1) and 31% on Ba (19% on Ba2 and 13% on Ba1); and the lowest mode of the waves that double the cell, at q = (1, 0, 1/2) ≡ (0, 1, 1/2), is 20 cm⁻¹, with 54% of its kinetic energy on Bi (40% on Bi1 and 13% on Bi2) and 44% on Ba (31% on Ba2 and 13% on Ba1). Under 40 cm⁻¹ the fit can be off by tens of cm⁻¹, and can hide a weak instability. A mode can be low because its atoms are heavy, so these shares needn't show which atom is held most loosely.", "A separate calculation of its harmonic spectrum, by frozen waves, found no imaginary mode at its own wavevectors."]}, "run_times": {"this_property": ["Drawing of randomly displaced supercells: 1 s on 4 vCPUs (Intel Xeon).", "r²SCAN+rVV10 single point, 146 runs: from 9 s (40 atoms, 4 k-points) to 37 s (50 atoms, 9 k-points) on 16 vCPUs (AMD EPYC), summing to 37 min.", "r²SCAN DFPT permittivity and Born charges with their ground state (10 atoms, 60 k-points, 540-point k-mesh for the density and further k-points of its own for the field's response): 2.7 min on 16 vCPUs (AMD EPYC).", "phono3py and FourPhonon, phonon Boltzmann transport with three-phonon scattering and randomly sampled four-phonon processes, after a fit of force constants to given forces (10 atoms, 810 three-phonon q-points): 3.1 min on 16 vCPUs (AMD EPYC).", "Together these used 11 vCPU-hours."]}}